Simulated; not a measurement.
{"formula": "Mg2MoB6", "space_group": "P6/mmm", "property": "surface energy and work function", "of": {"face": "(1 1 -2 1)", "termination": "3 B, with Mg2Mo at 0.35 Å beneath it as cut"}, "method": {"name": "r²SCAN on a slab", "program": "dft", "known_error": "In our r²SCAN tests on four faces of Fe and Ni, work functions were 0.25 to 1.0 eV too low, and Fe's mean surface energy matched measurement; other magnets' are untested."}, "notes": ["The slab was started in the crystal's magnetic order, and no other was tried at the face.", "The surface stress is rough: in our test on one face of a metal, it went from 0.8 to 1.9 N/m with the mesh and the thickness.", "The moments are sizes, for each element's outermost atoms, however deep those lie. Each is within a sphere whose radius is about 0.4 of its atom's shortest bond, so a change in that bond at the face changes the value by that alone.", "The slab is bare and stoichiometric. A learned potential (PET-OMat) chose its cut and starting positions, from which r²SCAN relaxed it, with its middle held. A reconstruction may have been missed, and no other thickness was tried."], "caution": "The crystal's structure or ground state is in some doubt; see the notes after the results.", "structure": {"cell": {"a": 5.295, "c": 3.342}, "sites": [["Mg", "2c", "1/3", "2/3", 0], ["Mo", "1a", 0, 0, 0], ["B", "6k", 0.3295, 0, 0.5]], "relaxed_in": "r²SCAN", "starting_structure": "a calculated one from the Alexandria database", "slab": {"atoms": 180, "thickness_A": 10.4, "surface_cell": {"a": 8.53, "b": 18.34, "gamma": 90.0}}}, "values": {"surface_energy_J_per_m2": 2.19, "work_function_eV": 4.12, "tensile_surface_stress_averaged_over_directions_N_per_m": 2.3, "outer_atoms_move_out_from_slab_middle_A": {"B": {"least": -0.14, "greatest": -0.03}}, "moment_within_spheres_of_topmost_atoms_μB": {"Mo": 0.01}, "their_moment_within_spheres_in_the_crystal_μB": {"Mo": 0.47}}, "ground_state": {"method": "r²SCAN", "program": "dft", "energy_above_hull_meV_per_atom": 0, "magnetic_order": "antiferromagnetic"}, "notes_on_the_results": {"notes": ["The cut breaks 30.7 Mg–B (2.44 Å), 15.3 Mo–B (2.41 to 2.42 Å) and 7.7 B–B (1.75 to 1.80 Å) bonds per nm², for the two new faces together.", "The remaining notes are on the crystal's structure and ground state.", "Only some starts reach its moments, and DFT often gives such a metal moments that the real one lacks, so this one's may not be real."]}, "run_times": {"this_property": ["The learned potential PET-OMat, first guess at the structure, which DFT may not use (36 atoms): 12 s on 4 vCPUs (AMD EPYC).", "The learned potential PET-OMat, screening and relaxations of candidate slabs, 5 runs: from 8 s (at most 96 atoms) to 2.7 min (at most 200 atoms, 6 faces) on 16 vCPUs, summing to 7.1 min.", "r²SCAN relaxation in a fixed cell, 3 runs (spin-polarised, cell with vacuum): from 55 s (72 atoms, 42 k-points, 5 steps) to 7.8 min (180 atoms, 10 k-points, 9 steps) on 16 vCPUs, summing to 14 min.", "r²SCAN single point, 6 runs (spin-polarised): from 66 s (36 atoms, 792 k-points) to 7.3 min (144 atoms, 33 k-points, cell with vacuum) on 16 vCPUs, summing to 22 min.", "Together these used 11 vCPU-hours.", "These runs were for 3 cuts of its faces together."]}}